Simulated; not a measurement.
{"property": "adsorption energy", "adsorbate": "TaCl5", "adsorbate_name": "tantalum pentachloride", "adsorbate_formula": "Cl5Ta", "surface": "dried amorphous SiO₂, with strained, exposed Si and 1.4 free OH per nm²", "series": ["Adsorption of the compounds MCl5 on dried amorphous SiO₂, with strained, exposed Si and 1.4 free OH per nm², changing the central atom M", "Adsorption of TaCl5 on amorphous SiO₂, changing how the surface is ended"], "definition": "The energy of the slab with one adsorbate, less those of the relaxed clean slab and the free adsorbate, so that a negative one means binding. It has no zero-point, thermal or spin–orbit term.", "method": "Plane-wave PAW DFT, with a dipole correction and Gaussian smearing of 0.01 eV, extrapolated to none. r²SCAN+rVV10 relaxed the slabs at a cutoff of 570 eV with the Γ point. rev-vdW-DF2, RPBE-D3, HSE06-D3 and ωB97M-V are self-consistent single points on those structures, at 510 eV (570 for ωB97M-V). D3 is the dftd3 library's, with zero damping for RPBE and Becke–Johnson damping for HSE06. The free adsorbate is in a box, at Γ. The DFT code's cutoffs are the middle of a smooth edge, and its single points have its search for lower electronic states. The slab's runs have no spin, and that with the adsorbate was tested for a magnetic state.", "slab": "The slab was cut from a glass that the learned potential PET-MAD-S 1.6 quenched from the melt, and that r²SCAN+rVV10 relaxed to zero stress. Its lower part is held, and the cut bonds there are capped with H or OH. That potential chose which silanols to condense, and annealed the top, and r²SCAN+rVV10 then chose among several forms. Its cell has 58 O, 29 Si and 8 H, and one adsorbate on one side, which is 0.69 per nm².", "search": "The learned potential PET-MAD with D3 and another learned potential proposed poses from 208 starts and 48 further moves. DFT took a few steps in 12 trials, and went on to relax 4. The search was for the whole molecule, and didn't look for its reactions, whose products may lie much lower. Starts were put in contact, so a barrier may lie between the gas and a structure here.", "known_errors": "Against 14 measured energies of small molecules on hydroxylated silica, r²SCAN+rVV10 failed our check. It missed them by 0.51 eV on average (95% of their mean), mostly binding too strongly, and changes between like cases by 0.30 eV (326%). The other methods' errors in the energies were 83% in rev-vdW-DF2, 78% in RPBE-D3, 101% in HSE06-D3 and 93% in ωB97M-V. All but one of those cases set a powder against the best site of a small patch of glass, which has deep hollows and strained Si. They leave out additions across a Si–O bond, by a rule made after the first results. On quartz, the one crystal, r²SCAN+rVV10's error was 5%. None of those adsorbates had Cl or Ta. In 76 adsorptions of molecules on silicon and, less often, its oxide and nitride, mostly weak ones, the mean differences from our values corrected to CCSD(T) were 8% (0.05 eV) for r²SCAN+rVV10, 10% for rev-vdW-DF2, 12% for ωB97M-V, 15% for RPBE-D3 and 17% for HSE06-D3. In 70 random cases, two searches that were at least as thorough as this one differed by over 0.05 eV in five (by up to 1.2 eV, or about 50%), and in a sixth only one of them found a minimum with the molecule whole. So a lower structure is missed in a few per cent or more. In 25 cases, 1.3 to 2 times the area moved the energy by 0.02 eV on average (1%), and 0.19 at most. In 27 cases on nine crystalline faces, a slab half as thick again moved it by 0.01 eV on average (1%) and 0.08 at most, but on rutile TiO₂(110) the thickness moved it by up to 0.3 eV (12%). ", "notes": ["This is one patch of 1.5 nm² of one glass, whose sites differ from each other and from other patches'. It has strained small rings, and hollows about 5 Å deep. Its two silanols are a vicinal pair, with no hydrogen bond. One top Si is strongly flattened, and may be unusually reactive.", "The energies here count from a higher, metastable form."], "adsorption_energy_eV": {"r²SCAN+rVV10": -1.31, "rev-vdW-DF2": -0.87, "RPBE-D3": -0.78, "HSE06-D3": -1.43, "ωB97M-V": -1.41}, "lower_product_from_another_start": {"about": "So in r²SCAN+rVV10 the whole adsorbate is at best metastable. The barrier to this wasn't calculated and may be high, and other products may lie lower.", "binding": "Its Ta is bonded to 1 O of the surface; 1 of its Cl is bonded to 1 Si of the surface. It has gone into one of the slab's bonds. Within the slab 1 Si–O bond opened."}, "in_r²SCAN+rVV10": {"geometry": {"about": "A bond here is a distance within 0.4 Å of the sum of two covalent radii, or 0.3 Å with H.", "binding": "Its Ta is bonded to 1 O of the surface. It accepts 1 hydrogen bond. Within the slab 1 Si–O bond opened and 1 Si–O bond formed.", "bonds_to_the_surface": {"adsorbate Ta (which had bonds to 5 Cl) to surface O (which had bonds to 2 Si)": {"ang": [1.98], "bond_index_ICOBI": [0.73]}}, "hydrogen_bonds_ang": [{"surface O–H···Cl": 2.11}], "height_of_its_lowest_Cl_over_the_outermost_O_ang": -0.81, "its_most_changed_bonds_free_and_adsorbed_ang": {"Ta–Cl": [[2.267, 2.402], [2.319, 2.405], [2.267, 2.348], [2.267, 2.313]]}, "largest_move_in_the_slab_but_for_H_ang": {"O": 1.05}, "shortest_distance_to_its_periodic_images_ang": 8.56}, "parts_of_the_energy_eV": {"straining_the_slab": 2.08, "straining_the_adsorbate": 1.0, "joining_the_two_in_those_shapes": -4.39}, "rVV10's_term_within_the_whole_eV": -0.58, "bader_charges_e": {"net_on_the_adsorbate's_atoms": -0.2, "at_its_closest_bonds_before_and_after": {"adsorbate Ta (which had bonds to 5 Cl)": [2.56, 2.73], "surface O (which had bonds to 2 Si)": [-1.66, -1.48]}}, "dipole_of_the_free_adsorbate_debye": 0.01, "shift_of_the_vacuum_level_on_adsorption_eV": 1.57, "vibrations": {"about": "Harmonic and unscaled. The slab is fixed but for atoms bonded to the adsorbate (unless 6.5 or more times as heavy as their partner), so some modes are partly the slab's. The zero-point change is with all of it fixed. The adsorbed list has only modes with over 12% of their kinetic energy on the adsorbate, so it may lack the Ta–O stretching against the surface, in which mostly the slab's lighter atom moves. Modes against the surface are rough, and those under 100 cm⁻¹ aren't listed.", "free_per_cm": [406, 405, 405, 365, 332, 188, 187, 167, 141, 141], "adsorbed_per_cm": [423, 375, 350, 343, 328, 306, 285, 197, 177, 172, 166, 159, 128, 118, 102], "change_of_zero_point_energy_on_adsorption_eV": 0.02}, "other_relaxed_structures": [{"binding": "No atom of it is within bonding distance of the surface, and it has no ordinary hydrogen bond.", "energy_from_the_same_zero_eV": -0.71}], "structure": {"about": "In Å, from the slab's nearest atom, with z along the outward normal.", "cell_ang": [[12.048, 0.0, 0.0], [-0.184, 12.041, 0.0], [0.0, 0.0, 31.0]], "adsorbate": ["Ta 0.64 -1.01 1.57", "Cl -1.33 -2.35 1.30", "Cl 2.59 0.29 1.79", "Cl 1.29 -2.43 3.28", "Cl 1.79 -2.35 -0.06", "Cl -0.53 0.46 2.95"], "nearest_atoms_of_the_slab": ["O 0.00 0.00 0.00", "H -0.13 -4.01 0.81", "O 0.05 -4.96 0.75", "O 2.68 -5.32 0.08", "O -2.67 0.10 -0.08", "O 3.02 0.30 -1.32", "O 1.32 2.34 -0.26", "O 0.94 -0.88 -2.86", "O 1.90 -3.27 -3.21", "O 4.91 -3.50 0.31", "Si -1.28 0.80 -0.52", "Si 1.11 -5.66 -0.20", "Si 2.27 1.69 -1.35", "O -0.66 -3.28 -2.43", "O 0.88 -5.34 -1.81", "Si 4.25 -4.97 -0.11", "O -1.20 2.38 -0.03", "Si 0.59 -4.20 -2.92", "O 5.06 -1.59 -1.40", "Si -3.72 -0.78 -0.94", "O -2.87 -1.73 -1.97", "Si 2.03 -1.75 -3.71", "Si 4.22 -0.47 -2.17", "O -4.79 -1.69 -0.10"]}}, "orbital_levels_from_the_vacuum_eV": {"about": "A thin slab's edges differ from a thick crystal's, and may be those of either face. An empty level within 1.2 eV of the vacuum is left out.", "r²SCAN+rVV10": {"clean_slab_over_the_whole_zone": {"highest_filled": -8.0, "lowest_empty": -2.19}, "free_adsorbate": {"highest_filled": -8.12, "lowest_empty": -4.33}, "with_the_adsorbate_on_the_mesh": {"highest_filled": -7.92, "lowest_empty": -4.32, "shares_of_those_on_the_adsorbate": [0.95, 0.96]}}, "HSE06": {"clean_slab_over_the_whole_zone": {"highest_filled": -8.93, "lowest_empty": -2.01}, "free_adsorbate": {"highest_filled": -8.75, "lowest_empty": -4.07}, "with_the_adsorbate_on_the_mesh": {"highest_filled": -8.54, "lowest_empty": -4.03, "shares_of_those_on_the_adsorbate": [0.96, 0.96]}}}, "runs_below": "They are those on the slab with its adsorbate, and any that ran out of memory. The references' had like inputs, and are left out with their warnings. The first steps were stopped after six on purpose, which the DFT code can call a failure.", "run_times": ["relaxations with a learned potential, and not DFT (101 atoms): 27 s on one shared H100.", "search for poses with the learned potential PET-MAD-S 1.6.0 and D3 (101 atoms): 844 s on 16 vCPUs (Intel Xeon).", "r²SCAN+rVV10 first steps from several poses in the DFT code, 4 runs (101 atoms): 118 to 268 s each on 8 vCPUs (AMD EPYC, Intel Xeon).", "r²SCAN+rVV10 relaxation, 3 runs (101 atoms): 45 to 428 s each on 8 vCPUs (AMD EPYC, Intel Xeon).", "r²SCAN+rVV10 forces at displaced structures, for vibrations, in the DFT code (101 atoms): 1,058 s on 8 vCPUs (AMD EPYC).", "r²SCAN+rVV10 single point, 3 runs (101 atoms): 137 to 299 s each on 8 vCPUs (AMD EPYC, Intel Xeon).", "rev-vdW-DF2 and RPBE single points, 2 runs (101 atoms): 35 to 38 s each on 8 vCPUs (AMD EPYC).", "HSE06 single point, 2 runs (101 atoms): 251 to 284 s each on 8 vCPUs (AMD EPYC).", "run in the DFT code that needed more memory, 2 runs: 559 to 1,068 s each on 8 vCPUs (AMD EPYC, Intel Xeon).", "ωB97M-V single point, 2 runs (101 atoms): 464 to 1,343 s each on 16 vCPUs (AMD EPYC, Intel Xeon)."]}